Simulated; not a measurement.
{"guest": "H", "face": "TaSi₂(10-12)", "about": "H in place of Si, from the face inwards. That bears on whether it gathers at the face of a growing film of TaSi2, or is buried in it. The face was cut from the crystal with a = 4.80, c = 6.59 Å, with Si outermost.", "method": "Plane-wave PAW DFT in VASP 6.6.1, with its usual datasets at 450 eV. rev-vdW-DF2 made the structures, from the proposals of the learned potential PET-MAD. RPBE, BEEF-vdW and r²SCAN+rVV10 are single points on those, with all lengths scaled to each one's own lattice. The face is an ideal one, in a small cell with no other defect, and energies are electronic unless they say otherwise. The slab is Ta24Si52, 10.2 Å thick with its lowest 24 atoms held, in a cell of 1.02 nm² by 23.9 Å. Its k-mesh is 2×2 shifted for structures and 4×3 shifted for energies, which are extrapolated from a Gaussian smearing of 0.2 eV, and have a dipole correction. The slab's runs have no spin, and each state was tested for a magnet from one start in rev-vdW-DF2. As the clean slab relaxed, an atom moved by 0.37 Å from the ideal cut. Against rev-vdW-DF2's, lengths are +0.6% in RPBE, +0.0% in BEEF-vdW, -0.5% in r²SCAN+rVV10. The guest is counted from ½ H2, in the gas, and the atom that it replaces from solid Si, which needn't be in equilibrium with this compound.", "search": "One Si atom was replaced in each of 4 of its planes. At each site, PET-MAD relaxed 32 starts up to 1.5 Å off the site, and DFT the lowest one or two that stayed within 2.4 Å of it and left the other atoms on theirs. Any structure in which whole planes of the film had slid was set aside, even if lower, since these values are for the unfaulted film. The guest may be lower between the atoms, on top of the face, or where a neighbour has filled the site, none of which is sought here, and nor is any barrier.", "known_errors": ["Our check against measurements, mostly quoted ones, had only lone atoms in pure metals, with no halogen and only two on a lattice site. It added the interstitials' zero-point energies. For the deepest H's energy against the enthalpy of solution in the bulk, in 14 cases (H), rev-vdW-DF2 was off by a mean 0.11 eV (24% of their mean size), and by 21% in the changes between them, which met our mark. The first figure is 42% in RPBE, 52% in BEEF-vdW and 23% in r²SCAN+rVV10. For the face's state against the deepest, beside the enthalpy of segregation, in 15 cases (C, S, Si and H), rev-vdW-DF2 was off by a mean 0.29 eV (23% of their mean size), and by 56% in the changes between them, which missed our mark. The first figure is 25% in RPBE, 25% in BEEF-vdW and 30% in r²SCAN+rVV10. Those on a lattice site were off by 0.70 eV (50%) and 0.75 eV (79%), against measurements that we had marked beforehand as weak.", "In random samples, the differences between a case's states and tops moved by a mean 0.01 eV (1% of their mean size) and at most 0.10 eV, in 174 cases, with two more k-points each way in rev-vdW-DF2. Lone atoms' formation energies then moved by a mean 0.01 eV (1% of their mean size) and at most 0.14 eV, in 171 cases. The Bader charges' grid wasn't tested.", "Our DFT code, a second code with its own datasets, differed on the energies between states and tops by a mean 0.02 eV (1% of their mean size) and at most 0.14 eV, in 122 cases, and in r²SCAN+rVV10 by a mean 0.02 eV (1% of their mean size) and at most 0.15 eV, in 122 cases. It didn't repeat the formation energies.", "On lattice sites, a larger slab moved those differences in rev-vdW-DF2 by a mean 0.11 eV (13% of their mean size) and at most 0.53 eV, in 18 cases, and the formation energies by a mean 0.09 eV (5% of their mean size) and at most 0.59 eV, in 20 cases.", "Between the atoms, a larger slab moved those differences in rev-vdW-DF2 by a mean 0.08 eV (4% of their mean size) and at most 0.37 eV, in 9 cases, and the formation energies by a mean 0.05 eV (4% of their mean size) and at most 0.20 eV, in 9 cases.", "With three times the starts, on the same potential, 1 of 119 states and 1 of 15 tops were new or over 0.05 eV lower."], "sites": [{"site_under_the_outermost_atoms_Å": 0.0, "the_guest_lies": "at the side of the vacancy, whose own cost these energies include", "formation_energy_eV": {"rev-vdW-DF2": 0.71, "RPBE": 0.76, "BEEF-vdW": 0.78, "r²SCAN+rVV10": 0.7, "range": "0.08 eV, 11% of their mean size", "signs": "agree"}, "energy_over_that_at_4.2_Å_eV": {"rev-vdW-DF2": -1.66, "RPBE": -1.67, "BEEF-vdW": -1.82, "r²SCAN+rVV10": -1.76, "range": "0.16 eV, 9% of their mean size", "signs": "agree"}, "in_rev-vdW-DF2": {"move_off_the_site_Å": 1.6, "height_over_the_clean_face's_outermost_atoms_Å": 0.15, "nearest_neighbours_Å": {"Ta": [1.95, 1.97]}, "bader_charge_e": -0.51, "largest_move_of_a_film_atom_Å": 0.09, "it_and_its_neighbours_Å": "H 0.00 0.00 0.15; Ta -0.25 -1.41 -1.18; Ta 0.97 1.44 -0.79"}}, {"site_under_the_outermost_atoms_Å": 0.4, "the_guest_lies": "at the side of the vacancy, whose own cost these energies include", "formation_energy_eV": {"rev-vdW-DF2": 0.37, "RPBE": 0.42, "BEEF-vdW": 0.46, "r²SCAN+rVV10": 0.31, "range": "0.15 eV, 38% of their mean size", "signs": "agree"}, "energy_over_that_at_4.2_Å_eV": {"rev-vdW-DF2": -2.0, "RPBE": -2.0, "BEEF-vdW": -2.14, "r²SCAN+rVV10": -2.15, "range": "0.15 eV, 7% of their mean size", "signs": "agree"}, "in_rev-vdW-DF2": {"move_off_the_site_Å": 1.68, "height_over_the_clean_face's_outermost_atoms_Å": -0.33, "nearest_neighbours_Å": {"Ta": [1.96, 1.96]}, "bader_charge_e": -0.49, "largest_move_of_a_film_atom_Å": 0.16, "it_and_its_neighbours_Å": "H 0.00 0.00 -0.33; Ta -0.89 1.49 -1.23; Ta 0.26 -1.49 -1.59"}}, {"site_under_the_outermost_atoms_Å": 1.9, "the_guest_lies": "at the side of the vacancy, whose own cost these energies include", "formation_energy_eV": {"rev-vdW-DF2": 2.51, "RPBE": 2.55, "BEEF-vdW": 2.7, "r²SCAN+rVV10": 2.56, "range": "0.19 eV, 7% of their mean size", "signs": "agree"}, "energy_over_that_at_4.2_Å_eV": {"rev-vdW-DF2": 0.14, "RPBE": 0.12, "BEEF-vdW": 0.1, "r²SCAN+rVV10": 0.1, "range": "0.04 eV, 35% of their mean size", "signs": "agree"}, "in_rev-vdW-DF2": {"move_off_the_site_Å": 1.08, "height_over_the_clean_face's_outermost_atoms_Å": -1.23, "nearest_neighbours_Å": {"Si": [1.68], "Ta": [1.98]}, "bader_charge_e": -0.53, "largest_move_of_a_film_atom_Å": 0.63, "it_and_its_neighbours_Å": "H 0.00 0.00 -1.23; Si 0.48 0.88 0.13; Ta 1.59 -1.17 -1.28"}}, {"site_under_the_outermost_atoms_Å": 4.2, "the_guest_lies": "at the side of the vacancy, whose own cost these energies include", "formation_energy_eV": {"rev-vdW-DF2": 2.37, "RPBE": 2.43, "BEEF-vdW": 2.6, "r²SCAN+rVV10": 2.46, "range": "0.23 eV, 9% of their mean size", "signs": "agree"}, "in_rev-vdW-DF2": {"move_off_the_site_Å": 1.08, "height_over_the_clean_face's_outermost_atoms_Å": -3.39, "nearest_neighbours_Å": {"Ta": [1.9, 2.0]}, "bader_charge_e": -0.38, "largest_move_of_a_film_atom_Å": 0.12, "it_and_its_neighbours_Å": "H 0.00 0.00 -3.39; Ta 0.62 0.31 -1.62; Ta -1.72 -1.02 -3.29"}}], "doubts": ["Some of these results are doubtful; see the notes after them."], "notes_on_the_results": {"doubts": ["The state at 1.9 Å isn't the lowest that was found. A structure with one of the film's atoms moved by over 1.5 Å lies 1.08 eV lower, in rev-vdW-DF2 on the structures' mesh, and such structures weren't sought for themselves."]}, "run_times": ["rev-vdW-DF2 single points on a crystal at several volumes in VASP, 2 runs (2 to 9 atoms): 395 to 716 s each on 16 vCPUs (AMD EPYC).", "RPBE single points on a crystal at several volumes in VASP, 2 runs (2 to 9 atoms): 23 to 119 s each on 16 vCPUs (AMD EPYC).", "BEEF-vdW single points on a crystal at several volumes in VASP, 2 runs (2 to 9 atoms): 395 to 758 s each on 16 vCPUs (AMD EPYC).", "r²SCAN+rVV10 single points on a crystal at several volumes in VASP, 2 runs (2 to 9 atoms): 367 to 454 s each on 16 vCPUs (AMD EPYC).", "a search with the learned potential PET-MAD, 5 runs (76 atoms): 40 to 77 s each on 16 vCPUs (AMD EPYC).", "rev-vdW-DF2 relaxation of a slab in VASP, with the learned potential PET-MAD choosing the steps, 9 runs (76 atoms): 493 to 999 s each on 16 vCPUs (AMD EPYC, Intel Xeon).", "rev-vdW-DF2 single point on a slab in VASP, with Bader's charges by critic2, 5 runs (76 atoms): 531 to 704 s each on 16 vCPUs (AMD EPYC).", "RPBE, BEEF-vdW and r²SCAN+rVV10 single points on a slab in VASP, 5 runs (76 atoms): 1,815 to 3,093 s each on 16 vCPUs (AMD EPYC, Intel Xeon).", "rev-vdW-DF2 test for spin in VASP, 5 runs (76 atoms): 623 to 874 s each on 16 vCPUs (AMD EPYC, Intel Xeon).", "rev-vdW-DF2 relaxation of a molecule, and its single points in four functionals, in VASP (2 atoms): 132 s on 16 vCPUs (AMD EPYC)."]}